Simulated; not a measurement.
{"property": "energy of a planar fault", "host": "Si", "host_structure": "diamond-cubic", "fault": "intrinsic stacking fault on (1 1 1)", "condition": "10×10²⁰ free holes per cm³", "series": ["The intrinsic stacking fault on (1 1 1) in diamond-cubic Si, by free carriers"], "definition": "The energy is the excess over the perfect crystal, for each unit of the fault's area. The carriers have a uniform background of opposite charge in place of dopants, in the neutral crystal's lattice. The smearing weakens their binding, and a deep level can draw only on the carriers of this short cell.", "method": "r²SCAN, with plane waves and PAW, in a periodic cell of 28 atoms with no vacuum, and one fault in its 44 Å. The stacking defines the structure, so none was searched for. The atoms and the cell relaxed along the normal, keeping the threefold symmetry. The plane waves faded out smoothly about a cutoff of 300 eV, with Gaussian smearing of 0.1 eV, and energies are taken to zero width. It was relaxed on 13×13×1 k-points, and its energy is on 26×26×2. The DFT code's search for lower electronic states ran on each final structure, and included magnetic ones. HSE06, PBEsol and LDA repeated it as single points on r²SCAN's structures, at 300, 300 and 300 eV. The structures were scaled by 0.998 for PBEsol and 0.992 for LDA, which brings the pure host to that functional's own volume. HSE06 took the coarser mesh, and its energies add r²SCAN's change from that to the finer one. There is no spin–orbit coupling, and no vibration or temperature. Neighbours are listed out to 2.88 Å, or to 1.22 times the nearest one's distance if that is more.", "known_errors": "Against measured intrinsic, I2 and single Shockley faults in 20 semiconductors, the median error was 10% (6 mJ/m²) in r²SCAN, 11% in HSE06, 18% in PBEsol and 29% in LDA. r²SCAN missed by a factor of 1.7 to 4.6 in ZnO, where it was low, and in GaN, InN, BeO, ZnS and ZnSe, where it was high. Other stackings' energies weren't checked. Cells half as long again moved 14 faults' energies by 1.2 mJ/m² (0.5%) on average, and at most by 9 (2.5%). The effect of strain or of carriers hasn't been checked against measurements.", "fault_energy_mJ_per_m2": {"r2SCAN": 44.0, "HSE06": 40.0, "PBEsol": 24.5, "LDA": 25.9}, "agreement": "The methods agree on the sign. They span 19.5, or 58% of their mean size.", "at_the_fault_r2SCAN": {"energy_for_each_cell_of_the_plane_meV": 35.2, "area_of_that_cell_ang2": 12.84, "on_the_coarser_mesh_mJ_per_m2": 54.6, "expansion_along_the_normal_ang": 0.04, "layers_by_cubic_or_hexagonal_stacking": "cccccchhcccccc", "nearest_inequivalent_atoms": [{"element": "Si", "height_ang": -3.56, "stacking": "cubic", "neighbours_ang": "1 Si at 2.355, 3 Si at 2.360", "bader_charge_e": 0.03}, {"element": "Si", "height_ang": -2.77, "stacking": "hexagonal", "neighbours_ang": "3 Si at 2.360, 1 Si at 2.370", "bader_charge_e": 0.01}, {"element": "Si", "height_ang": -0.4, "stacking": "hexagonal", "neighbours_ang": "3 Si at 2.362, 1 Si at 2.370", "bader_charge_e": 0.01}]}, "perfect_crystal_r2SCAN": {"space_group": "Fd-3m (227)", "unstrained_cell_to_which_the_indices_refer": {"a_ang": 5.444, "b_ang": 5.444, "c_ang": 5.444, "alpha": 90.0, "beta": 90.0, "gamma": 90.0}, "bulk_modulus_at_fixed_shape_and_sites_GPa": 97, "unstrained_gap_eV": 0.77, "atoms": [{"element": "Si", "neighbours_ang": "4 Si at 2.358", "bader_charge_e": 0.02}]}, "structure_r2SCAN": {"space_group": "P-3m1 (164)", "cell_ang": [[3.85, 0.0, 0.0], [1.925, 3.334, 0.0], [0.0, 0.0, 44.047]], "atoms_ang": ["Si 0.000 0.000 -0.020", "Si 0.000 0.000 2.337", "Si 3.850 2.223 3.122", "Si 3.850 2.223 5.480", "Si 1.925 1.111 6.265", "Si 1.925 1.111 8.623", "Si 0.000 0.000 9.408", "Si 0.000 0.000 11.765", "Si 3.850 2.223 12.551", "Si 3.850 2.223 14.908", "Si 1.925 1.111 15.693", "Si 1.925 1.111 18.048", "Si 0.000 0.000 18.841", "Si 0.000 0.000 21.212", "Si 1.925 1.111 22.010", "Si 1.925 1.111 24.381", "Si 0.000 0.000 25.174", "Si 0.000 0.000 27.529", "Si 3.850 2.223 28.314", "Si 3.850 2.223 30.671", "Si 1.925 1.111 31.456", "Si 1.925 1.111 33.814", "Si 0.000 0.000 34.599", "Si 0.000 0.000 36.957", "Si 3.850 2.223 37.742", "Si 3.850 2.223 40.100", "Si 1.925 1.111 40.884", "Si 1.925 1.111 43.242"]}, "run_times": ["r²SCAN relaxation of the perfect crystal, in the DFT code (2 atoms): 6 s on 8 vCPUs (AMD EPYC).", "r²SCAN relaxation of a fault, with single points of it and of the perfect crystal, in the DFT code (28 atoms): 72 s on 16 vCPUs (AMD EPYC).", "HSE06 single points on r²SCAN's structures, in the DFT code (28 atoms): 24 s on one H200.", "PBEsol search for the perfect crystal's volume, in the DFT code (2 atoms): 4 s on 8 vCPUs (AMD EPYC).", "PBEsol single points on r²SCAN's structures, in the DFT code (28 atoms): 44 s on 16 vCPUs (AMD EPYC).", "LDA search for the perfect crystal's volume, in the DFT code (2 atoms): 4 s on 8 vCPUs (AMD EPYC).", "LDA single points on r²SCAN's structures, in the DFT code (28 atoms): 43 s on 16 vCPUs (AMD EPYC)."]}